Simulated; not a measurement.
{"formula": "HfNiSn", "space_group": "F-43m", "property": "the elastic constants, and the bulk, shear and Young's moduli", "method": {"name": "small strains, starting from the crystal as relaxed in r²SCAN+rVV10", "program": "our DFT code", "run_in": "r²SCAN+rVV10", "as_run": ["Our DFT code strained the relaxed crystal, in r²SCAN+rVV10."], "in_general": "The cell is strained slightly along each independent direction, its atoms are relaxed, and the elastic constants are read from the stresses, in the ground state's own method and magnetic order. The moduli are Hill's means for a dense polycrystal at 0 K. They say how a perfect crystal gives at first, and nothing of when it yields or breaks. Our DFT code, VASP or ABINIT gives the forces and stresses, and our own scripts fit the constants to them. Outside our DFT code they also relax the atoms, and they correct VASP's stress for its cutoff."}, "notes": ["Our DFT code strained the relaxed crystal, in r²SCAN+rVV10."], "structure": {"cell": {"a": 6.056}, "sites": [["Hf", "4a", 0, 0, 0], ["Ni", "4c", 0.25, 0.25, 0.25], ["Sn", "4b", 0.5, 0.5, 0.5]], "relaxed_in": "r²SCAN+rVV10", "starting_structure": "a calculated one from the Materials Project"}, "values": {"bulk_modulus_in_GPa": 142, "shear_modulus_in_GPa": 89, "Young's_modulus_in_GPa": 220}, "notes_on_the_results": {"notes": ["Elastic constants in GPa (atoms relaxed under strains of about 1%): C₁₁ = 273, C₁₂ = 77.1, C₄₄ = 82.9.", "A polycrystal, by Hill's mean: bulk modulus 142 GPa, shear modulus 88.7 GPa, Young's modulus 220 GPa, Poisson's ratio 0.24."]}, "run_times": {"this_calculation": ["Our DFT code, r²SCAN+rVV10 relaxation in a fixed cell for the elastic constants, 2 runs (3 atoms, 1,024 k-points, 5 steps): 51 to 60 s each on 4 vCPUs (AMD EPYC)."]}}